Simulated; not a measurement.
{"formula": "C4H8Cl3MnN", "space_group": "Cmc2_1", "property": "magnetocrystalline anisotropy and orbital moments", "method": {"name": "r²SCAN with spin–orbit coupling, in the projected form, by second variation, without the spins' canting", "program": "dft", "known_error": "On insulators with first-row d³ or high-spin d⁵ ions in our tests, it missed the measured anisotropy by up to 0.35 meV per magnetic atom. On eight of those in the DFT code, second variation missed by up to 0.13 meV, which was half of that crystal's measured value, and gave the wrong sign for one with a tiny anisotropy. r²SCAN has no unique form for spins that can tilt. On 60 random magnets with small cells, in the DFT code but with older PAW data and coarser k-meshes, the spin–orbit part in its multicollinear form, which we trust less, differed from the projected form's by a median of 21%, and had the other sign for 6."}, "notes": ["These values belong to the calculated collinear order, which may well not be the real one, and another order would have others.", "The anisotropy is for 0 K, and includes the dipolar energy. We haven't tested the orbital moments against measurements.", "The remaining notes are on the crystal's structure and ground state.", "Without a U, the gap in r²SCAN+rVV10 of a compound with moments on an open d shell can be several times too narrow.", "r²SCAN+rVV10 can choose the wrong magnetic order, or give one to a crystal that really has none."], "caution": "Some of these results are doubtful; see the notes after them.", "values": {"anisotropy_constant_MJ_per_m3": 0.0063, "anisotropy_energy_meV_per_magnetic_atom": 0.0078, "easy_axis": "b", "hard_axis": "c", "direction_is_clear_of_the_known_error": false, "orbital_moments_μB": {"spins along b": {"Mn": 0.005}, "spins along a": {"Mn": 0.005}}}, "structure": {"cell": {"a": 7.175, "b": 17.257, "c": 6.404}, "sites": [["N", "4a", 0, 0.1222, -0.0084], ["H", "4a", 0, 0.2449, 0.4052], ["H", "4a", 0, 0.3175, 0.0511], ["H", "8b", 0.1232, 0.1039, 0.2892], ["H", "8b", 0.1139, 0.0912, 0.9432], ["H", "8b", 0.1237, 0.2065, 0.7907], ["Mn", "4a", 0, 0.4981, 0.8763], ["C", "4a", 0, 0.1321, 0.2258], ["C", "4a", 0, 0.2015, 0.8894], ["C", "4a", 0, 0.2178, 0.2527], ["C", "4a", 0, 0.2553, 0.0715], ["Cl", "4a", 0, 0.3841, 0.6212], ["Cl", "8b", 0.2398, 0.4479, 0.1317]], "relaxed_in": "r²SCAN+rVV10", "starting_structure": "a measured one from the Crystallography Open Database"}, "ground_state": {"method": "r²SCAN+rVV10", "program": "dft", "energy_above_hull_meV_per_atom": 133, "magnetic_order": "antiferromagnetic"}, "notes_on_the_results": {"notes": ["In the calculated order, spins are opposed in all of the Mn–Mn pairs at 3.20 Å. The real crystal's pattern can be another.", "Spin–orbit coupling is added to the collinear state by second variation. In r²SCAN the spin moments within atomic spheres are Mn ±4.41 μB. Without spin–orbit coupling, and on a rough k-mesh, the gap is about 3.6 eV.", "The easiest direction comes out as b. Spins along a cost 0.0078 meV per magnetic atom more, and along c, the hardest, 0.1247. The barrier between the first two is K = 0.0063 MJ/m³. K is less than semilocal functionals usually miss by in an insulator, so which direction is easier isn't settled.", "In meV per magnetic atom, the energy along a less that along b is made of +0.0085 from spin–orbit coupling in second variation and −0.0007 from the dipolar fields between the atoms (without a sample's shape). Half the change in each element's spin–orbit energy is N +0.0000, H +0.0000, Mn +0.0046, C +0.0000, Cl +0.0038. That splits what two elements cause together equally between them, and would add up to the first part if second order were exact.", "Orbital moments are means over a site's atoms, projected on orthogonalised (Löwdin) atomic orbitals, in second variation, and positive where parallel to the atom's spin.", "The dipolar part is summed over the spin density of the run without spin–orbit coupling. It leaves out each atom's field on itself, taking an atom to be all the points that lie nearest to it. With touching spheres as the atoms, it would be +0.0005 meV per magnetic atom, in place of −0.0007.", "In its projected form, r²SCAN sees the spin density only along the direction that is being tested, so a tilt of the spins away from that direction has no exchange field. Symmetry lets the spins cant when they lie along some of these directions. The projected form leaves out the energy of that canting, which can exceed the whole anisotropy, and reverse its sign. Second variation in the multicollinear form, which includes canting but can also give an ion a false anisotropy, above all one of spin ½, would make the whole energy along a less that along b +0.0052 meV per magnetic atom, in place of +0.0078.", "The finest k-mesh has 256 points, with a smearing of 0.05 eV. The directions are compared by their free energies at that smearing. The PAW data and the cutoff, of 561 eV, are the defaults of the DFT code."]}, "run_times": {"this_property": ["r²SCAN single point (34 atoms, 32 k-points, spin-polarised): 32 s on 4 vCPUs (Intel Xeon).", "NumPy and SciPy, dipolar sum over the spin density: 33 s on 4 vCPUs (Intel Xeon).", "r²SCAN single point with force-theorem magnetic anisotropy, continued from the converged state, 3 runs (34 atoms, 32 k-points, spin-polarised): from 1.9 min to 5.2 min (256-point k-mesh for the non-self-consistent bands) on 4 vCPUs (Intel Xeon), summing to 12 min.", "Together these used 54 vCPU-minutes."]}}